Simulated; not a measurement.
{"formula": "C6H2Br2ClF", "space_group": "P2_1/c", "property": "orbital make-up of the electronic states", "method": {"name": "r²SCAN+rVV10, with Löwdin's projections of the states", "program": "our DFT code", "known_error": "In our tests on 61 crystals, our DFT code and VASP agreed within 0.05 eV on a centre and 1 point on a share nine times in ten, but another choice of orbitals often changes a share by 10 to 60% of itself, and typically moves a centre by 0.1 eV, or by 0.3 for an early metal's d and 0.7 for a metal's p."}, "notes": ["Our DFT code projects the states on free atoms' orbitals, made orthogonal by Löwdin's method, and our own script averages over energy, so counts and shares are approximate.", "A shell's centre is the mean energy of the middle 80% of its filled states, over all its element's atoms, and its marks are the means around their 10% and 90% points. Its count includes its share of the bonds, so a formally empty shell has one too.", "What a shell has below the lowest energy that is counted, as in the 2s bands of N, O and F, is left out, so its count can be short.", "Energies are from the valence-band top, and states are counted down to −12 eV. A shell may have gaps between its marks, so its centre is a mean and needn't be a level. Weight in a distant band can pull a mark far out, and the centre too.", "The shares of the highest filled and the lowest empty state are means over any states that are degenerate with them. Those within 0.3 eV can differ, since a flatter band nearby can outweigh that state.", "The rest of the states lies in shells that aren't named, such as most elements' outer s, or in no orbital, as between the atoms.", "These states are calculated without spin–orbit coupling, which would split Br 4p.", "The remaining notes are on the crystal's structure and ground state.", "In a crystal of molecules, the gap in r²SCAN+rVV10 was typically 35 to 45% narrower than by G₀W₀ in our tests."], "values": {"filled_shells": {"C 2p": {"electrons_per_atom": 2.6, "centre_eV": -5.02, "lower_mark_eV": -9.3, "upper_mark_eV": -0.7}, "H 1s": {"electrons_per_atom": 0.7, "centre_eV": -6.0, "lower_mark_eV": -9.4, "upper_mark_eV": -3.9}, "Br 4p": {"electrons_per_atom": 5.0, "centre_eV": -2.39, "lower_mark_eV": -5.5, "upper_mark_eV": -0.7}, "Cl 3p": {"electrons_per_atom": 5.0, "centre_eV": -3.21, "lower_mark_eV": -6.6, "upper_mark_eV": -1.0}, "F 2p": {"electrons_per_atom": 5.2, "centre_eV": -5.71, "lower_mark_eV": -9.0, "upper_mark_eV": -2.9}}, "shares_within_0.3_eV_of_the_valence_band_top_percent": {"C 2p": 59, "Cl 3p": 19, "Br 4p": 15, "F 2p": 6, "the rest": 1}, "shares_within_0.3_eV_of_the_conduction_band_bottom_percent": {"C 2p": 64, "Br 4p": 15, "Cl 3p": 3, "H 1s": 1, "the rest": 16}, "shares_of_the_highest_filled_state_percent": {"C 2p": 58, "Cl 3p": 20, "Br 4p": 16, "F 2p": 5, "the rest": 1}, "shares_of_the_lowest_empty_state_percent": {"C 2p": 63, "Br 4p": 15, "Cl 3p": 3, "H 1s": 1, "the rest": 18}}, "structure": {"cell": {"a": 3.827, "b": 13.329, "c": 14.256, "beta": 93.18}, "sites": [["C", "4e", 0.0683, 0.2149, 0.1629], ["C", "4e", 0.094, 0.2109, 0.5954], ["C", "4e", 0.1869, 0.2303, 0.2564], ["C", "4e", 0.2455, 0.1206, 0.6229], ["C", "4e", 0.3381, 0.1769, 0.7803], ["C", "4e", 0.3703, 0.1018, 0.714], ["H", "4e", 0.0021, 0.2228, 0.5231], ["H", "4e", 0.4899, 0.0304, 0.7323], ["Br", "4e", 0.125, 0.5902, 0.3753], ["Br", "4e", 0.4911, 0.6497, 0.5955], ["Cl", "4e", 0.1475, 0.1382, 0.3395], ["F", "4e", 0.2754, 0.0486, 0.5583]], "relaxed_in": "r²SCAN+rVV10", "starting_structure": "a measured one from the Crystallography Open Database"}, "ground_state": {"method": "r²SCAN+rVV10", "program": "our DFT code", "energy_above_hull_meV_per_atom": 244, "magnetic_order": "none"}, "run_times": {"this_property": ["Our DFT code, r²SCAN+rVV10 single point with density of states (48 atoms, 63 k-points, 300-point k-mesh for the density of states): 3.3 min on 16 vCPUs (Intel Xeon)."]}}